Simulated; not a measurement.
{"material": "amorphous SiO₂/largely crystalline HfO₂ with an oxide layer of 50% Dy and 50% In, at 3.6×10¹⁴ cations/cm²", "family": "thinner and thicker dipole layers between amorphous silica and largely crystalline hafnia", "design": {"dopant": "Dy", "codopant": "In", "share": 50, "cations": 4}, "added_cations_1e14_per_cm2": {"Dy": 1.81, "In": 1.81}, "method": "Learned potentials made this structure. NEP89 quenched the two films, and PET-MAD relaxed them, and then, with every mass set to 25 u, melted the middle of the stack at 5000 K, held it at 3200 K for 4.5 ps, cooled it to 1400 K in 9 ps and then to 100 K, and relaxed it. r²SCAN in our DFT code at 500 eV (PAW, Γ point, dipole correction) then relaxed it for up to 12 steps, towards 0.12 eV/Å. Atoms tagged 0 stayed where the potentials put them, and those tagged 2 moved as one body. The undoped stacks' and crystalline oxides' values were calculated beforehand in our DFT code, with the same PAW files. A threshold shift is the vacuum step of a blank, which is the same stack with a layer of HfO₂, less this stack's. The learned potential is poor for open 4f shells, so it melted Y in place of Dy, and only the DFT relaxation tells the two apart. There Dy is trivalent, with its 4f electrons held in the core, so their levels are left out of the gap. The blank's layer has as many cations as this one. What HSE06 adds to the blank is taken from a blank with eight. No cell was tested for whether bonds still join the silica to the hafnia.", "check_against_measurements": "At this dose the method failed its check. With La, Al and Y, mean shifts from the blank were 0.165 V off, where predicting no shift gives 0.166, though the three came out in the measured order. From the stack with no layer, which wasn't the check's zero, they were 0.05 V off. The measured values were interpolated or scaled from other doses, and the other elements and quantities are unchecked at this one. Measured with Dy alone, in other stacks: about −0.25 V from a 1 nm cap, of which an unknown share reached the interface (Van Elshocht et al., Journal of Vacuum Science and Technology B 27, 209, 2009). No measured shift was compared for In.", "limits": "There is no silicon channel, gate metal or fixed charge, and the layer was put at the interface by hand. The potentials have no explicit long-range electrostatics. PET-MAD's energies favour large dipoles more than r²SCAN's do, so it probably exaggerates differences between layers. The slab's free faces can set its gap. The melt's height is fixed by an assumed volume for each oxide, which the added thickness mostly repeats.", "note": "This is one small glass. Its step scatters from glass to glass by 0.6 to 1.2 V, depending on the layer, so only the mean of many is a prediction. A state's shares are as our DFT code divides it among the atoms, and another division would give other shares.", "caution": "Some of these results are doubtful; see the notes after them.", "zero_of_the_shifts": "The blank only adds HfO₂ to HfO₂, which should shift nothing, yet its vacuum step lies 0.21 ± 0.05 V from that of the stack with no layer, for an unknown cause. So the zero of these shifts is unsure by about that much, and those from the blank were mostly more negative than the measured ones. This layer's mean shift is negative from the blank and positive from the stack with no layer, so the calculation doesn't show which way it moves a threshold.", "threshold_shift_of_all_cells_V": {"mean": -0.118, "standard_error": 0.064, "cells": 128, "mean_from_the_stack_with_no_layer": 0.095}, "r2SCAN": {"vacuum_step_hafnia_less_silica_eV": -2.033, "slab_gap_eV": 4.05, "highest_filled_state_shares": {"O": 0.94, "Si": 0.04, "Hf": 0.0, "Dy": 0.0, "In": 0.02}, "lowest_empty_state_shares": {"O": 0.52, "Si": 0.03, "Hf": 0.2, "Dy": 0.01, "In": 0.24}, "threshold_shift_V": 0.522, "largest_force_left_eV_per_angstrom": 0.104, "dopants": {"Dy": {"effective_coordination_number": 5.79, "oxygen_bond_angstrom": 2.299, "share_of_its_oxygens_on_Si": 0.54, "share_of_its_oxygens_on_Hf": 0.85}, "In": {"effective_coordination_number": 4.01, "oxygen_bond_angstrom": 2.077, "share_of_its_oxygens_on_Si": 0.67, "share_of_its_oxygens_on_Hf": 0.33}}, "Si_O_Si_bridges": 40, "oxygens_on_one_Si": 16, "O_O_bonds": 0}, "structure_from_the_learned_potentials": {"cell_angstrom": [10.5, 10.5, 28.0], "elements": "O O O O O O Si O Si Si Si O O O O O Si Si Si O O O O O O Si Si Si O O O Si O O O O Si O O O O Si O O O O Si Si O O Si Si O O Si O O O O O Si Si Si Si O O O Si O O O Si O O Hf O O Hf O Hf O O O Hf O Hf O O O O Hf O Hf Hf Hf Hf O O O O O O Hf O O O Hf O Hf O O O O Hf O O Hf Hf O O O Hf O O Hf O Hf O O O Hf Hf O O O Hf Hf O O O O Hf O O O Dy O In O Dy O In O O", "tags": "1011100110110100010100100110001000010111100100001000111100111110010101012111221222212211122121112112112221111211222212122112211221112212211122211111111111", "positions_angstrom": [[7.987, 2.58, 9.949], [5.072, 6.774, 6.569], [4.508, 7.0, 10.034], [8.251, 4.44, 12.121], [0.058, 9.127, 12.677], [7.881, 7.636, 6.232], [1.552, 8.604, 6.574], [6.008, 8.887, 10.804], [3.24, 5.954, 9.752], [4.148, 9.952, 6.407], [7.094, 9.99, 11.272], [3.301, 4.818, 10.895], [2.979, 3.093, 6.476], [2.829, 2.777, 12.332], [3.766, 5.393, 8.298], [9.77, 1.144, 8.663], [4.413, 2.364, 6.707], [5.737, 1.134, 13.414], [8.202, 1.289, 9.067], [1.676, 5.316, 12.892], [1.189, 4.68, 8.058], [5.832, 3.13, 6.4], [1.957, 0.168, 12.293], [2.469, 7.542, 7.439], [9.342, 5.638, 5.51], [9.128, 9.394, 13.541], [3.156, 1.249, 11.958], [9.357, 4.074, 5.957], [6.7, 7.83, 8.423], [0.802, 9.751, 7.438], [1.61, 6.394, 9.737], [0.252, 5.694, 8.919], [4.373, 0.968, 5.859], [9.897, 6.681, 7.918], [2.63, 5.498, 5.976], [7.2, 6.522, 10.647], [3.447, 0.871, 8.861], [6.504, 0.798, 12.034], [0.681, 9.906, 10.089], [0.834, 3.648, 10.971], [9.291, 6.674, 12.422], [7.42, 2.819, 6.679], [1.883, 1.278, 8.677], [3.585, 8.069, 13.805], [0.444, 3.66, 5.869], [4.423, 2.023, 8.296], [1.805, 4.212, 6.601], [0.62, 0.262, 8.677], [7.996, 9.233, 12.395], [3.784, 10.035, 7.999], [9.432, 7.019, 6.378], [6.34, 7.835, 6.846], [4.174, 0.737, 13.119], [9.6, 5.41, 10.045], [6.079, 7.507, 9.944], [4.055, 9.88, 16.724], [8.34, 2.939, 5.271], [7.462, 1.465, 7.613], [9.679, 9.751, 17.116], [3.69, 0.868, 10.479], [2.097, 4.158, 11.783], [8.528, 5.779, 11.253], [1.875, 2.027, 16.151], [3.541, 6.37, 7.024], [8.438, 3.956, 7.355], [7.793, 10.437, 9.882], [2.795, 9.296, 5.701], [5.685, 4.223, 14.293], [5.598, 9.187, 6.281], [9.105, 8.159, 14.634], [0.24, 7.899, 5.835], [0.468, 10.362, 11.632], [7.743, 3.041, 20.711], [1.618, 1.153, 17.564], [10.453, 7.944, 16.64], [6.108, 0.202, 14.651], [7.742, 10.042, 20.711], [3.904, 1.287, 21.208], [6.594, 4.516, 15.631], [1.239, 6.536, 22.303], [7.786, 1.289, 22.668], [10.271, 6.538, 20.909], [10.27, 3.038, 20.911], [7.652, 3.044, 18.573], [2.534, 4.787, 22.679], [1.239, 3.036, 22.304], [8.775, 6.534, 16.861], [1.17, 8.061, 15.014], [1.567, 8.573, 17.815], [7.786, 4.789, 22.666], [6.493, 3.036, 22.298], [6.083, 5.634, 18.126], [9.156, 4.787, 21.195], [2.899, 10.027, 18.363], [2.643, 6.746, 18.353], [8.218, 9.917, 18.56], [0.093, 1.287, 22.724], [8.733, 4.812, 18.952], [5.862, 2.75, 13.673], [5.347, 1.286, 22.729], [6.771, 8.554, 17.996], [3.756, 8.293, 19.096], [1.239, 10.036, 22.304], [0.092, 4.788, 22.725], [2.493, 6.54, 20.722], [3.649, 1.268, 19.147], [10.158, 4.568, 16.997], [4.229, 4.577, 14.965], [4.518, 6.723, 14.79], [10.269, 10.036, 20.912], [9.13, 0.279, 14.313], [8.637, 3.204, 16.858], [5.017, 10.037, 20.916], [6.493, 6.536, 22.297], [2.534, 1.29, 22.68], [5.346, 8.286, 22.729], [2.449, 2.911, 18.68], [9.156, 1.287, 21.196], [8.768, 1.361, 19.05], [2.491, 3.041, 20.72], [7.744, 6.54, 20.71], [7.651, 6.68, 18.554], [5.806, 2.945, 17.971], [2.534, 8.289, 22.677], [3.906, 8.286, 21.206], [6.14, 7.731, 15.357], [0.435, 6.68, 13.591], [5.346, 4.786, 22.728], [7.785, 8.288, 22.665], [9.098, 8.161, 19.119], [5.969, 9.585, 16.302], [4.881, 4.451, 17.098], [0.092, 8.285, 22.726], [5.017, 3.036, 20.916], [1.993, 0.972, 14.972], [6.493, 10.035, 22.298], [9.157, 8.286, 21.195], [3.492, 4.745, 18.832], [3.094, 3.005, 16.704], [7.292, 0.433, 17.05], [5.018, 6.536, 20.914], [3.904, 4.786, 21.207], [2.491, 10.043, 20.721], [3.776, 6.453, 16.707], [0.722, 3.715, 18.413], [9.354, 1.221, 16.135], [5.91, 5.661, 13.51], [9.443, 2.972, 11.282], [0.861, 6.225, 17.491], [7.885, 6.281, 14.671], [0.522, 2.904, 15.877], [2.559, 9.678, 14.357], [10.128, 5.577, 14.978], [9.953, 1.052, 11.792]]}, "structure_after_r2SCAN": {"cell_angstrom": [10.5, 10.5, 28.0], "elements": "O O O O O O Si O Si Si Si O O O O O Si Si Si O O O O O O Si Si Si O O O Si O O O O Si O O O O Si O O O O Si Si O O Si Si O O Si O O O O O Si Si Si Si O O O Si O O O Si O O Hf O O Hf O Hf O O O Hf O Hf O O O O Hf O Hf Hf Hf Hf O O O O O O Hf O O O Hf O Hf O O O O Hf O O Hf Hf O O O Hf O O Hf O Hf O O O Hf Hf O O O Hf Hf O O O O Hf O O O Dy O In O Dy O In O O", "tags": "1011100110110100010100100110001000010111100100001000111100111110010101012111221222212211122121112112112221111211222212122112211221112212211122211111111111", "positions_angstrom": [[7.982, 2.558, 9.979], [5.072, 6.774, 6.569], [4.494, 6.966, 10.045], [8.271, 4.441, 12.134], [0.067, 9.058, 12.584], [7.881, 7.636, 6.232], [1.552, 8.604, 6.574], [6.004, 8.827, 10.773], [3.235, 5.925, 9.75], [4.148, 9.952, 6.407], [7.114, 9.922, 11.166], [3.315, 4.721, 10.815], [2.979, 3.093, 6.476], [2.825, 2.709, 12.305], [3.766, 5.393, 8.298], [9.77, 1.144, 8.663], [4.413, 2.364, 6.707], [5.776, 1.052, 13.246], [8.202, 1.289, 9.067], [1.796, 5.291, 12.829], [1.189, 4.68, 8.058], [5.832, 3.13, 6.4], [1.994, 0.075, 12.183], [2.469, 7.542, 7.439], [9.342, 5.638, 5.51], [9.142, 9.346, 13.441], [3.157, 1.186, 11.918], [9.357, 4.074, 5.957], [6.7, 7.83, 8.423], [0.802, 9.751, 7.438], [1.602, 6.377, 9.757], [0.252, 5.694, 8.919], [4.373, 0.968, 5.859], [9.897, 6.681, 7.918], [2.63, 5.498, 5.976], [7.183, 6.45, 10.585], [3.447, 0.871, 8.861], [6.508, 0.746, 11.858], [0.67, 9.843, 10.034], [0.827, 3.634, 10.967], [9.31, 6.673, 12.283], [7.42, 2.819, 6.679], [1.883, 1.278, 8.677], [3.533, 7.932, 13.512], [0.444, 3.66, 5.869], [4.423, 2.023, 8.296], [1.805, 4.212, 6.601], [0.62, 0.262, 8.677], [8.017, 9.184, 12.292], [3.784, 10.035, 7.999], [9.432, 7.019, 6.378], [6.34, 7.835, 6.846], [4.197, 0.676, 13.058], [9.58, 5.329, 9.989], [6.062, 7.455, 9.918], [3.983, 9.706, 16.314], [8.34, 2.939, 5.271], [7.462, 1.465, 7.613], [9.718, 9.624, 16.896], [3.737, 0.848, 10.454], [2.13, 4.095, 11.743], [8.522, 5.737, 11.179], [1.896, 1.97, 15.812], [3.541, 6.37, 7.024], [8.438, 3.956, 7.355], [7.816, 10.381, 9.79], [2.795, 9.296, 5.701], [5.728, 4.152, 14.0], [5.598, 9.187, 6.281], [9.104, 8.106, 14.52], [0.24, 7.899, 5.835], [0.499, 10.306, 11.575], [7.748, 2.883, 20.369], [1.56, 1.072, 17.212], [10.409, 7.799, 16.424], [6.182, 0.074, 14.427], [7.747, 9.884, 20.37], [3.909, 1.129, 20.866], [6.621, 4.492, 15.34], [1.244, 6.378, 21.962], [7.791, 1.131, 22.327], [10.276, 6.38, 20.568], [10.275, 2.88, 20.57], [7.655, 2.902, 18.23], [2.538, 4.629, 22.338], [1.244, 2.878, 21.962], [8.75, 6.348, 16.564], [1.203, 7.99, 14.87], [1.548, 8.433, 17.59], [7.791, 4.631, 22.325], [6.498, 2.878, 21.956], [6.067, 5.448, 17.88], [9.161, 4.629, 20.854], [2.876, 9.866, 18.05], [2.662, 6.6, 18.031], [8.215, 9.766, 18.249], [0.098, 1.129, 22.382], [8.74, 4.66, 18.641], [5.937, 2.657, 13.468], [5.352, 1.128, 22.388], [6.768, 8.386, 17.69], [3.788, 8.171, 18.749], [1.244, 9.878, 21.962], [0.097, 4.63, 22.384], [2.498, 6.382, 20.38], [3.622, 1.106, 18.803], [10.157, 4.477, 16.682], [4.259, 4.448, 14.661], [4.527, 6.606, 14.465], [10.274, 9.878, 20.571], [9.147, 0.234, 14.195], [8.659, 3.071, 16.54], [5.022, 9.879, 20.575], [6.498, 6.378, 21.955], [2.539, 1.132, 22.339], [5.351, 8.128, 22.387], [2.429, 2.78, 18.355], [9.161, 1.129, 20.854], [8.806, 1.225, 18.705], [2.496, 2.883, 20.379], [7.749, 6.383, 20.369], [7.629, 6.516, 18.236], [5.817, 2.778, 17.598], [2.539, 8.131, 22.336], [3.911, 8.128, 20.865], [6.139, 7.636, 15.033], [0.527, 6.689, 13.387], [5.351, 4.628, 22.387], [7.79, 8.13, 22.324], [9.108, 7.98, 18.779], [5.974, 9.438, 16.023], [4.894, 4.303, 16.776], [0.097, 8.127, 22.384], [5.022, 2.879, 20.575], [1.934, 0.87, 14.68], [6.498, 9.878, 21.956], [9.162, 8.129, 20.854], [3.492, 4.596, 18.51], [3.143, 2.872, 16.392], [7.287, 0.276, 16.793], [5.023, 6.378, 20.573], [3.909, 4.628, 20.866], [2.496, 9.885, 20.38], [3.787, 6.329, 16.391], [0.716, 3.589, 18.096], [9.556, 1.123, 16.01], [5.908, 5.575, 13.194], [9.455, 2.93, 11.296], [0.873, 6.091, 17.22], [7.929, 6.186, 14.34], [0.578, 2.89, 15.539], [2.68, 9.557, 14.312], [10.184, 5.561, 14.723], [10.008, 1.015, 11.742]]}, "notes_on_the_results": {"known_limit": "Where our DFT code holds a lanthanide's 4f shell in the core, it uses pslibrary's PAW files with an added f projector. That projector was set by agreement with VASP, so a repeat in VASP isn't wholly independent. "}, "run_times": ["melt and quench of 2 cells with the learned potential PET-MAD, 64 runs (154 atoms): 1,740 to 5,097 s each on 4 vCPUs (AMD EPYC, Intel Xeon).", "r²SCAN relaxation in our DFT code, 128 runs (154 atoms): 79 to 1,364 s each on 16 vCPUs (AMD EPYC, Intel Xeon).", "HSE06 single point in our DFT code, 4 runs (154 atoms): 399 to 471 s each on 16 vCPUs (AMD EPYC)."]}